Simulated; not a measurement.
{"formula": "Mg2Si", "space_group": "Fm-3m", "property": "sound speeds, the Debye temperature, and rough estimates of the thermal conductivity", "method": {"name": "Christoffel's equation for sound, starting from the crystal as relaxed in r²SCAN+D4", "program": "dft", "run_in": "r²SCAN+D4", "by_quantity": ["Debye temperature, longitudinal speed of sound, transverse speed of sound: r²SCAN+D4, from the elastic constants"], "in_general": "The elastic constants, from strained cells in the ground state's own method, give the speeds and the Debye temperature. Cahill's model gives the conductivity of a glass, and Slack's formula a rough one for the crystal, with no scattering calculated and the anharmonicity guessed from Poisson's ratio. In our test on 51 measured crystals, with r²SCAN's elastic constants, Slack's was typically off by a factor of 2.6, either way. The ground state's own program gives the stresses. Our own scripts fit the elastic constants to them, and apply the published formulas."}, "structure": {"cell": {"a": 6.318}, "sites": [["Mg", "8c", 0.25, 0.25, 0.25], ["Si", "4a", 0, 0, 0]], "relaxed_in": "r²SCAN+D4", "starting_structure": "a measured one from the Crystallography Open Database"}, "values": {"longitudinal_sound_speed_of_a_polycrystal_in_km/s": 7.99, "shear_sound_speed_of_a_polycrystal_in_km/s": 5.08, "Debye_mean_of_the_sound_speeds_in_km/s": 5.59, "highest_sound_speed_in_any_direction_in_km/s": 8.03, "lowest_sound_speed_in_any_direction_in_km/s": 5.05, "acoustic_impedance_of_a_polycrystal_in_MRayl": 16.1, "Debye_temperature_from_the_elastic_constants_in_K": 603, "least_lattice_thermal_conductivity_at_300_K_by_Cahill's_model_in_W/(m_K)": 1.08, "lattice_thermal_conductivity_at_300_K_by_Slack's_formula_in_W/(m_K)": 63.1}, "notes_on_the_results": {"notes": ["Sound, from the elastic constants by the DFT code's r²SCAN+D4: in a polycrystal 7.99 km/s lengthwise and 5.08 in shear, from a bulk modulus of 59.5 GPa, a shear modulus of 52.2 GPa and a density of 2.02 g/cm³. Its acoustic impedance is 16.1 MRayl.", "The three waves' speeds in km/s are 8.03, 5.05 and 5.05 along a. Over all directions they range from 5.05 to 8.03.", "Debye temperature: 603 K, from a mean speed of 5.59 km/s, which is over the single crystal's directions and weights the slowest waves most.", "Cahill's model gives 1.08 W/(m K) at 300 K for the conductivity that its lattice would have as a glass, which is roughly the least that it could have.", "Slack's formula gives 63 W/(m K) at 300 K, for 3 atoms in the primitive cell and a Grüneisen parameter of 1.15, which is only guessed from Poisson's ratio, 0.16. No scattering of phonons was calculated.", "A scan of these strained cells with the program dftd4 found no sharp step in D4."]}, "run_times": {"this_calculation": ["r²SCAN+D4 relaxation in a fixed cell for the elastic constants, 3 runs (3 atoms, 9×9×9 k-mesh): from 2 s (1 step) to 10 s (3 steps) on 4 vCPUs, summing to 19 s.", "dftd4, D4 dispersion coefficients under strain (3 atoms): 1 s on 4 vCPUs (AMD EPYC).", "Together these used 80 vCPU-seconds."]}}